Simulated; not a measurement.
{"what": "The least recoil energy that knocks NH off a surface, as in sputtering and in the ion step of plasma atomic layer etching", "surface": "β-Si₃N₄(0001) with 6.0 Cl and 6.0 NH per nm²", "kick": "It's given to the group NH, led by its N, along the outward normal. All its atoms get the same velocity, whereas a real collision usually hits one. Of a recoil of the N alone, only 93% would be the motion of the group as a whole, so its threshold could be quite different.", "series": "Other records change the material, its ending, the modifier, its coverage, the kicked atoms or the angle.", "method": "Born–Oppenheimer molecular dynamics in plane-wave PAW DFT, with r²SCAN in VASP, a cutoff of 400 eV and no dipole correction. It has Γ alone, Gaussian smearing of 0.08 eV, whose free energy it follows, and the PAW files Cl, H, N and Si.", "search": "The kicked atoms are given one common velocity, and the rest start still, at 0 K. Velocity Verlet moves them on VASP's forces, with no thermostat and a time step that keeps each move under about 0.1 Å. As bonds stretch, the electrons are solved again from spin-polarised starts, and a lower state is taken. A trial near the threshold then goes back to about where that state became the lower. The energy that it still gains is added to the outward motion of the kicked atoms and their ligands. A trial ends once the leading atom has turned back, or has come clear, with whatever it carries, by 2.5 Å more than the covalent radii's sum and at least 4 Å, or by 0.8 Å less once it's over the whole slab and pulled by under 0.2 eV/Å. One that does neither in 1.6 ps or 700 steps, or that nears the slab's next image, counts as not leaving. One that is clear counts as leaving if it has energy to spare. That is its kinetic energy along the normal, less the binding that remains and the numerical drift of the total energy, of which a hot molecule, or one with atoms that weren't kicked, is charged only its rise's share. The binding comes from the slab and the fragment calculated apart, each neutral and as it stands. Kicks are tried until one that takes it off and one that doesn't lie within 6%. That assumes that a stronger kick never does less, which can fail where the atom runs into others or can take them with it. Where that seemed likely, a weaker kick was tried too.", "limits": "This is one site and one direction, and counts only the first flight. What leaves is taken to be neutral, and the electrons stay in their lowest state that was found. Their total spin is free to change, which a real flight may be too quick for, and would then cost more. There are no vibrations, which would spread the threshold, and no spin–orbit coupling, which would lower it for a heavy open-shell atom. It isn't the ion energy at which sputtering begins, since an ion passes on only part of its energy, and that has to be turned outwards.", "check_against_measurements": "Three thresholds in r²SCAN were checked against electron-beam damage. A threshold's largest part is the energy to free an atom, which was checked by 24 elements' cohesive energies, without zero-point or spin–orbit terms. In r²SCAN those are a mean of 0.36 eV (6%) off, and the differences between elements 0.51 eV (25%), of which 94% have the right sign. The three thresholds meet the marks that were set beforehand, and those differences miss theirs, of 20%. Neither check has a surface of this sort, so it's unchecked.", "slab": "Cl₉H₂₇N₆₀Si₄₅, over 150 Å². The slab was cut from the bulk crystal, with five atomic planes. Its lowest layers are held at the bulk's places, and their cut bonds are capped with H. Its top was annealed with the learned potential PET-MAD-S 1.6, and r²SCAN+rVV10 then chose among several forms. The crystal's own narrow channels run straight through the slab, to its held back. Its lowest empty level lies at its back. Its lattice is r²SCAN+rVV10's, from our DFT code. Its free atoms were relaxed in r²SCAN in VASP, to a largest force of 0.03 eV/Å.", "threshold_in_r²SCAN": {"eV": 11.6, "between_eV": [11.24, 11.86], "found": "as the middle of those two kicks, to within 2.7%", "the_N_leaves_just_above_it_as": "NH", "ratio_to_the_frozen_removal_energy": 1.56}, "the_kicked_atoms": {"about": "In r²SCAN, before the kick. Bonds are judged by distance, up to 1.25 times the covalent radii's sum, but none is counted between a compound's cations, and only one for an H on a non-metal. Bader's charges scatter by about 0.1 e between like atoms.", "kicked_mass_Da": 15.0, "depth_of_the_N_under_the_highest_atom_Å": 1.88, "bonds_to_the_rest_Å": {"N–Si": [1.69, 1.7]}, "bonds_within_the_group_Å": {"N–H": [1.01]}, "Bader_charges_e": {"the_kicked_N": -2.01, "the_whole_group": -1.53, "mean_of_the_atoms_that_hold_it": {"Si": 3.06}}, "the_slab's_gap_on_these_k_points_eV": 4.94}, "frozen_removal_energy": {"about": "The energy to take the kicked atoms far away with every atom frozen, theirs and the slab's, as single points on the r²SCAN structure. The slab and the free atoms are each neutral, and each the lowest that a few starting spins led to. The other methods start from r²SCAN's electronic states, and only rVV10 has long-range dispersion. Nothing relaxes, so it's more than a desorption energy.", "eV": {"r²SCAN": 7.39, "r²SCAN+rVV10": 7.53, "PBEsol": 7.67, "RPBE": 6.62, "HSE06": 7.36}, "the_methods": "agree that it costs energy", "spread_eV": 1.05, "spread_%_of_r²SCAN's": 14.2, "moments_in_r²SCAN_μB": {"free NH": 2, "the slab that is left": 0.0}}, "trials_in_r²SCAN": [{"kick_eV": 10.65, "outcome": "the N turned back", "after_fs": 70, "steps_calculated": 72, "highest_rise_of_the_group's_centre_Å": 2.12, "gained_by_changes_of_spin_state_eV": 0.03, "drift_of_the_total_energy_%_of_the_kick": 0.6}, {"kick_eV": 11.24, "outcome": "the N turned back", "after_fs": 75, "steps_calculated": 75, "highest_rise_of_the_group's_centre_Å": 2.25, "gained_by_changes_of_spin_state_eV": 0.04, "drift_of_the_total_energy_%_of_the_kick": 0.7}, {"kick_eV": 11.86, "outcome": "NH leaves", "after_fs": 248, "steps_calculated": 194, "highest_rise_of_the_group's_centre_Å": 4.94, "kinetic_energy_along_the_normal_eV": 0.22, "binding_that_remains_eV": 0.03, "spare_eV": 0.14, "gained_by_changes_of_spin_state_eV": 0.06, "drift_of_the_total_energy_%_of_the_kick": 1.6}, {"kick_eV": 12.23, "outcome": "NH leaves", "after_fs": 99, "steps_calculated": 105, "highest_rise_of_the_group's_centre_Å": 4.46, "kinetic_energy_along_the_normal_eV": 0.72, "binding_that_remains_eV": 0.08, "spare_eV": 0.6, "gained_by_changes_of_spin_state_eV": 0.07, "drift_of_the_total_energy_%_of_the_kick": 0.6}, {"kick_eV": 13.31, "outcome": "NH leaves", "after_fs": 59, "steps_calculated": 65, "highest_rise_of_the_group's_centre_Å": 4.38, "kinetic_energy_along_the_normal_eV": 3.56, "binding_that_remains_eV": 0.08, "spare_eV": 3.44, "gained_by_changes_of_spin_state_eV": 0.01, "drift_of_the_total_energy_%_of_the_kick": 0.4}], "the_slowest_flight_that_left": {"about": "In r²SCAN, after the kick of 11.86 eV. The rise, the kinetic energy and the pull are along the normal, for the centre of mass of the kicked atoms with any ligands that hung on them, less any that have broken away. Their moment is that within the PAW spheres, which hold only part of it.", "columns": ["fs", "rise_Å", "kinetic_energy_eV", "the_cell's_potential_energy_eV", "pull_back_eV_per_Å", "moment_μB"], "rows": [[4.51, 0.54, 9.52, 2.33, 7.29, 0.0], [9.86, 1.05, 5.26, 6.18, 8.25, 0.0], [17.16, 1.55, 2.44, 7.73, 3.9, 0.37], [27.68, 2.03, 1.13, 8.45, 1.47, 0.82], [42.75, 2.51, 0.48, 8.76, 1.71, 0.92], [85.84, 3.01, 0.02, 10.21, -0.21, 1.23], [150.34, 3.51, 0.08, 10.03, -0.13, 1.25], [190.84, 4.02, 0.16, 8.95, -0.1, 1.26], [222.34, 4.51, 0.22, 7.95, -0.05, 1.26]], "hardest_pull_eV_per_Å": 8.58, "at_a_rise_of_Å": 0.88, "as_NH_comes_clear": {"angle_from_the_normal_deg": 14, "kinetic_energy_of_its_sideways_motion_eV": 0.01, "kinetic_energy_of_its_rotation_and_vibration_eV": 0.04, "kinetic_energy_of_the_slab_eV": 2.47, "largest_move_of_an_atom_of_the_slab_Å": 1.03}}, "tests_of_the_method": {"The frozen removal energy in r²SCAN on a shifted 2×2 mesh": {"eV": 7.39, "difference_eV": 0.0, "difference_%": 0.0}}, "structure": {"about": "In Å, with atoms counted from 0.", "cell": [[13.158, 0.0, 0.0], [-6.579, 11.395, 0.0], [0.0, 0.0, 22.8]], "symbols": ["Si", "Si", "Si", "Si", "Si", "Si", "Si", "Si", "Si", "N", "N", "N", "N", "N", "N", "N", "N", "N", "N", "N", "N", "Si", "Si", "Si", "Si", "Si", "Si", "Si", "Si", "Si", "N", "N", "N", "N", "N", "N", "N", "N", "N", "N", "N", "N", "Si", "Si", "Si", "Si", "Si", "Si", "Si", "Si", "Si", "N", "N", "N", "N", "N", "N", "N", "N", "N", "N", "N", "N", "Si", "Si", "Si", "Si", "Si", "Si", "Si", "Si", "Si", "N", "N", "N", "N", "N", "N", "N", "N", "N", "N", "N", "N", "Si", "Si", "Si", "Si", "Si", "Si", "Si", "Si", "Si", "N", "N", "N", "N", "N", "N", "N", "N", "N", "N", "N", "N", "H", "H", "H", "H", "H", "H", "H", "H", "H", "H", "H", "H", "H", "H", "H", "H", "H", "H", "H", "H", "H", "H", "H", "H", "H", "H", "H", "Cl", "Cl", "Cl", "Cl", "Cl", "Cl", "Cl", "Cl", "Cl"], "positions": [[1.52, 2.207, 3.197], [1.52, 9.804, 3.197], [8.099, 6.006, 3.197], [3.908, 4.011, 3.197], [10.487, 0.212, 3.197], [-2.672, 7.809, 3.197], [1.152, 5.177, 3.197], [7.731, 1.378, 3.197], [7.731, 8.975, 3.197], [2.193, 3.798, 3.197], [8.772, 0.0, 3.197], [-4.386, 7.597, 3.197], [-0.203, 9.989, 3.197], [6.376, 6.19, 3.197], [-0.203, 2.392, 3.197], [4.609, 2.426, 3.197], [4.609, 10.023, 3.197], [-1.97, 6.225, 3.197], [-4.406, 10.375, 3.197], [2.173, 6.577, 3.197], [8.752, 2.779, 3.197], [5.059, 1.591, 4.649], [5.059, 9.188, 4.649], [-1.52, 5.39, 4.649], [-3.908, 11.183, 4.649], [2.672, 7.384, 4.649], [9.251, 3.586, 4.649], [-1.152, 10.017, 4.649], [5.427, 6.218, 4.649], [-1.152, 2.42, 4.649], [4.386, 0.0, 4.649], [4.386, 7.597, 4.649], [-2.193, 3.798, 4.649], [0.203, 5.205, 4.649], [6.782, 1.406, 4.649], [6.782, 9.003, 4.649], [1.97, 1.372, 4.649], [1.97, 8.969, 4.649], [8.549, 5.171, 4.649], [4.406, 4.818, 4.649], [10.985, 1.02, 4.649], [-2.173, 8.617, 4.649], [1.512, 2.209, 6.097], [1.513, 9.806, 6.097], [8.092, 6.008, 6.097], [3.91, 4.004, 6.097], [10.489, 0.205, 6.097], [-2.669, 7.802, 6.097], [1.156, 5.182, 6.097], [7.736, 1.384, 6.097], [7.736, 8.981, 6.097], [2.193, 3.798, 6.106], [8.772, 0.0, 6.106], [-4.386, 7.597, 6.106], [-0.215, 9.984, 6.098], [6.364, 6.185, 6.098], [-0.215, 2.387, 6.098], [4.619, 2.419, 6.098], [4.619, 10.016, 6.098], [-1.96, 6.217, 6.098], [-4.405, 10.388, 6.098], [2.174, 6.589, 6.098], [8.753, 2.791, 6.098], [5.069, 1.588, 7.557], [5.069, 9.184, 7.557], [-1.51, 5.386, 7.557], [-3.91, 11.193, 7.557], [2.669, 7.395, 7.557], [9.248, 3.596, 7.557], [-1.159, 10.009, 7.557], [5.42, 6.211, 7.557], [-1.16, 2.413, 7.557], [4.386, 0.0, 7.651], [4.386, 7.597, 7.651], [-2.193, 3.798, 7.651], [0.207, 5.188, 7.551], [6.786, 1.39, 7.551], [6.786, 8.987, 7.55], [1.983, 1.384, 7.55], [1.983, 8.98, 7.551], [8.561, 5.182, 7.551], [4.39, 4.824, 7.551], [10.969, 1.025, 7.55], [-2.189, 8.622, 7.551], [1.537, 2.222, 8.992], [1.538, 9.819, 8.993], [8.117, 6.021, 8.993], [3.886, 4.019, 8.993], [10.465, 0.22, 8.992], [-2.693, 7.817, 8.993], [1.155, 5.154, 8.993], [7.735, 1.356, 8.993], [7.735, 8.953, 8.992], [2.193, 3.798, 9.067], [8.772, 0.0, 9.067], [-4.386, 7.597, 9.067], [-0.141, 9.986, 8.922], [6.438, 6.188, 8.922], [-0.141, 2.389, 8.922], [4.58, 2.481, 8.922], [4.58, 10.078, 8.922], [-1.999, 6.279, 8.922], [-4.44, 10.323, 8.922], [2.139, 6.525, 8.922], [8.718, 2.727, 8.922], [4.546, 1.866, 2.36], [4.546, 9.463, 2.36], [-2.033, 5.664, 2.36], [-3.89, 10.602, 2.359], [2.69, 6.803, 2.359], [9.268, 3.005, 2.359], [-0.657, 10.323, 2.36], [5.922, 6.525, 2.36], [-0.657, 2.727, 2.36], [1.971, 1.461, 2.0], [1.971, 9.058, 2.0], [8.55, 5.26, 2.0], [4.328, 4.775, 2.0], [10.907, 0.976, 2.0], [-2.251, 8.573, 2.0], [0.28, 5.159, 2.0], [6.859, 1.361, 2.0], [6.859, 8.958, 2.0], [4.576, 1.95, 9.787], [4.576, 9.547, 9.787], [-2.004, 5.748, 9.786], [-3.978, 10.585, 9.787], [2.6, 6.787, 9.787], [9.179, 2.989, 9.787], [-0.599, 10.255, 9.787], [5.98, 6.458, 9.786], [-0.599, 2.658, 9.787], [2.047, 1.35, 10.796], [2.047, 8.947, 10.797], [8.625, 5.149, 10.797], [4.387, 4.896, 10.797], [10.966, 1.098, 10.796], [-2.192, 8.694, 10.797], [0.145, 5.149, 10.797], [6.725, 1.35, 10.797], [6.724, 8.947, 10.796]], "held_atoms": [0, 1, 2, 3, 4, 5, 6, 7, 8, 9, 10, 11, 12, 13, 14, 15, 16, 17, 18, 19, 20, 21, 22, 23, 24, 25, 26, 27, 28, 29, 30, 31, 32, 33, 34, 35, 36, 37, 38, 39, 40, 41, 105, 106, 107, 108, 109, 110, 111, 112, 113, 114, 115, 116, 117, 118, 119, 120, 121, 122], "kicked_atoms": [96, 129], "direction_of_the_kick": [0, 0, 1], "moves_of_over_0.2_Å_by_the_end_of_the_trial_at_11.86_eV": {"Si 85": [-0.34, 0.14, -0.43], "N 96": [0.78, 0.88, 4.97], "N 99": [0.26, 0.16, -0.02], "H 123": [0.32, 0.14, -0.03], "H 124": [-0.36, -0.01, 0.01], "H 127": [-0.1, 0.28, -0.05], "H 129": [1.72, -0.18, 4.57], "H 130": [0.1, 0.27, -0.07], "Cl 133": [-0.97, 0.32, 0.08], "Cl 137": [0.54, 0.26, -0.35], "Cl 139": [-0.12, -0.31, 0.05]}}, "run_times": ["r²SCAN relaxation in VASP (141 atoms): 356 s on 32 vCPUs (AMD EPYC).", "single point in VASP (r²SCAN), 7 runs (139 to 141 atoms): 83 to 539 s each on 32 vCPUs (AMD EPYC).", "single points of a free atom or molecule in VASP, in several spin states (r²SCAN), 4 runs (2 atoms): 52 to 128 s each on 16 vCPUs (AMD EPYC, Intel Xeon).", "a leg of a r²SCAN trajectory in VASP, 10 runs (141 atoms): 681 to 4,588 s each on 32 vCPUs (AMD EPYC, Intel Xeon).", "single points in VASP (r²SCAN, r²SCAN+rVV10, PBEsol, RPBE), 2 runs (139 to 141 atoms): 182 to 211 s each on 32 vCPUs (AMD EPYC, Intel Xeon).", "single points of a free atom or molecule in VASP, in several spin states (r²SCAN, r²SCAN+rVV10, PBEsol, RPBE) (2 atoms): 145 s on 16 vCPUs (AMD EPYC).", "r²SCAN single point in VASP, with Bader's charges by critic2 (141 atoms): 138 s on 32 vCPUs (AMD EPYC).", "single points in VASP (r²SCAN, HSE06), 2 runs (139 to 141 atoms): 501 to 540 s each on 32 vCPUs (AMD EPYC).", "single points of a free atom or molecule in VASP, in several spin states (r²SCAN, HSE06) (2 atoms): 69 s on 16 vCPUs (Intel Xeon)."]}